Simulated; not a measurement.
{"formula": "K2LiPaO4", "space_group": "P2/m", "property": "effective masses", "method": {"name": "r²SCAN without spin–orbit coupling or phonons, as the bare bands' conductivity masses, averaged over each edge's carriers at 300 K", "program": "The DFT code and BoltzTraP2 26.3.1"}, "notes": ["A carrier's mass is the harmonic mean over directions.", "The distance to the next band is the least at one k-point, among the states within 0.1 eV of the edge.", "In reality an actinide's 5f bands are much changed by spin–orbit coupling and by correlation, which are left out, so the figures for any edge that is made of them are only a rough guide.", "Coordinates of k are in the reciprocal axes of the conventional cell.", "The remaining notes are on the crystal's structure and ground state.", "Few compounds of Pa have been made, so a missing competing phase is likelier than usual.", "Where empty 5f levels set the gap, that in r²SCAN can be far narrower than a hybrid functional's, and we haven't tested it against measurement.", "With spin–orbit coupling a gap in r²SCAN is usually too narrow, so it needn't be nearer the real one than the gap without."], "caution": "Some of these results are doubtful; see the notes after them.", "values": {"electron_mass_mₑ": 5.3, "electron_masses_by_direction_mₑ": {"along b": 2.8, "at 8° from the normal to the ab plane": 6.0, "at 8° from a": 23}, "electron_density_of_states_mass_mₑ": 5.3, "effective_density_of_conduction_states_at_300_K_per_cm3": 3.1e+20, "conduction_bottom_at": "zone-boundary point k = (0, 0, 0.5)", "distance_to_the_next_conduction_band_eV": 0.36, "hole_mass_mₑ": 3.9, "hole_masses_by_direction_mₑ": {"at 13° from a": 1.9, "along b": 4.8, "at 13° from the normal to the ab plane": 23}, "hole_density_of_states_mass_mₑ": 6.5, "effective_density_of_valence_states_at_300_K_per_cm3": 4.1e+20, "valence_top_at": "zone-boundary point k = (0.5, 0, −0.5)", "distance_to_the_next_valence_band_eV": 0.71}, "structure": {"cell": {"a": 5.531, "b": 3.605, "c": 6.41, "beta": 105.63}, "sites": [["K", "1a", 0, 0, 0], ["K", "1e", 0.5, 0.5, 0], ["Li", "1f", 0, 0.5, 0.5], ["Pa", "1g", 0.5, 0, 0.5], ["O", "2m", 0.2737, 0, 0.7032], ["O", "2n", 0.2759, 0.5, 0.3234]], "relaxed_in": "r²SCAN", "starting_structure": "a calculated one from the Alexandria database"}, "ground_state": {"method": "r²SCAN", "program": "dft", "energy_above_hull_meV_per_atom": 64, "magnetic_order": "none"}, "notes_on_the_results": {"on_the_method": {"known_error": "We have no test on bands as narrow as its electrons' and holes', whose masses depend strongly on the functional, and whose real carriers often hop as small polarons."}}, "run_times": {"this_property": ["r²SCAN single point with band energies, 3 runs (8 atoms, 80 k-points): from 8 s (bands at 1 k-point) to 14 s (bands at 128 k-points) on 4 vCPUs (Intel Xeon), summing to 35 s.", "r²SCAN single point with band energies, 3 runs (8 atoms, 80 k-points): from 6 s to 10 s (both of those: bands at 320 k-points) on 16 vCPUs (Intel Xeon), summing to 25 s.", "BoltzTraP2, band interpolation and Boltzmann transport (8 atoms, 4 bands, 473 irreducible k-points): 6 s on 4 vCPUs (AMD EPYC).", "Together these used 9.4 vCPU-minutes."]}}